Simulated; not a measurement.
{"formula": "La3GeP", "space_group": "Pmmn", "property": "electric field gradients and quadrupole couplings", "method": {"name": "r²SCAN+rVV10", "program": "dft", "known_error": "In our tests on 74 crystals, none a known magnet or with a U, 83 quadrupole couplings lay typically 10% from the measured ones, but small ones can be far off, and in four salts with nearly degenerate d orbitals Fe's Mössbauer splittings were mostly 1.6 to 3 times too large."}, "notes": ["The gradients are for atoms at rest. Vzz is the tensor's principal value of largest size. A coupling is the size of eQVzz/h, for the isotope's tabulated quadrupole moment Q (Stone, IAEA, INDC(NDS)-0833, 2021). A site's number counts its element's sites in the structure's order.", "The gradients are those of the magnetic state, whose order, uneven filling of the orbitals or slight distortion can give a site a gradient or an asymmetry that the structure's symmetry forbids. Where it makes a site's atoms differ, the largest is given. An NQR line leaves out the hyperfine field of that order, which would split it.", "The remaining notes are on the crystal's structure and ground state.", "r²SCAN+rVV10 can give a metal moments that are too large, or that the real one lacks, and can choose the wrong order."], "caution": "Some of these results are doubtful; see the notes after them.", "values": {"sites": {"La1": {"Vzz_1e21_V_per_m2": 7.49, "asymmetry": 0.64, "Vzz_axis": "along b", "isotope": "139La", "quadrupole_coupling_size_MHz": 37.3, "highest_NQR_line_MHz": 7.64}, "La2": {"Vzz_1e21_V_per_m2": 14.1, "asymmetry": 0.66, "Vzz_axis": "at 58° to its shortest bond (to P)", "isotope": "139La", "quadrupole_coupling_size_MHz": 70.3, "highest_NQR_line_MHz": 14.4}, "Ge": {"Vzz_1e21_V_per_m2": -3.99, "asymmetry": 0.97, "isotope": "73Ge", "quadrupole_coupling_size_MHz": 18.9, "highest_NQR_line_MHz": 2.9}, "P": {"Vzz_1e21_V_per_m2": 1.49, "asymmetry": 0.91}}}, "structure": {"origin_choice": 2, "cell": {"a": 4.379, "b": 6.982, "c": 9.628}, "sites": [["La", "2a", 0.25, 0.25, 0.0688], ["La", "4e", 0.25, 0.0229, 0.6639], ["Ge", "2b", 0.25, 0.75, 0.1491], ["P", "2a", 0.25, 0.25, 0.3923]], "relaxed_in": "r²SCAN+rVV10", "starting_structure": "a calculated one from the Alexandria database"}, "ground_state": {"method": "r²SCAN+rVV10", "program": "dft", "energy_above_hull_meV_per_atom": 65, "magnetic_order": "ferromagnetic", "kind_of_order_is_decided_in_this_method": false}, "notes_on_the_results": {"notes": ["At Ge and P, a coarser mesh of k-points may change the gradient by up to a quarter, or by 0.04 × 10²¹ V/m² where it is small.", "Where the asymmetry is near 1, Vzz's sign and axis say little.", "The remaining notes are on the crystal's structure and ground state.", "The magnetic order is undecided, since a rougher run with opposed spins, which are slight within the atomic spheres, ended near or below parallel spins and wasn't followed up."]}, "run_times": {"this_property": ["r²SCAN+rVV10 single point with electric field gradients, 2 runs (10 atoms, spin-polarised): 59 s (630 k-points) and 1.9 min (1,344 k-points) on 16 vCPUs (Intel Xeon)."]}}